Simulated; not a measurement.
{"formula": "ScZrIn2", "space_group": "P4/mmm", "property": "surface energy and work function", "of": {"face": "(1 0 0)", "termination": "half a plane of In, with ScZr at 1.58 Å beneath it as cut"}, "method": {"name": "r²SCAN on a slab", "program": "dft", "known_error": "In our r²SCAN tests on four faces of Fe and Ni, work functions were 0.25 to 1.0 eV too low, and Fe's mean surface energy matched measurement; other magnets' are untested."}, "notes": ["The slab was started in the crystal's magnetic order, and no other was tried at the face.", "The surface stress is rough: in our test on one face of a metal, it went from 0.8 to 1.9 N/m with the mesh and the thickness.", "The moments are sizes, for each element's outermost atoms, however deep those lie. Each is within a sphere whose radius is about 0.4 of its atom's shortest bond, so a change in that bond at the face changes the value by that alone.", "The cut leaves half of one plane on each side, and a face that ends in a whole plane can have very different values.", "The slab is bare and stoichiometric. A learned potential (PET-OMat) chose its cut and starting positions, from which r²SCAN relaxed it. A reconstruction may have been missed, and no other thickness was tried.", "The remaining notes are on the crystal's structure and ground state.", "r²SCAN can give a metal moments that are too large, or that the real one lacks, and can choose the wrong order."], "caution": "The crystal's structure or ground state is in some doubt; see the notes after the results.", "values": {"surface_energy_J_per_m2": 1.41, "work_function_eV": 4.15, "tensile_surface_stress_averaged_over_directions_N_per_m": 0.7, "outer_atoms_move_out_from_slab_middle_A": {"In": -0.13}, "moment_within_spheres_of_topmost_atoms_μB": {"Sc": 0.31}, "their_moment_within_spheres_in_the_crystal_μB": {"Sc": 0.43}}, "structure": {"cell": {"a": 3.16, "c": 8.842}, "sites": [["Sc", "1a", 0, 0, 0], ["Zr", "1b", 0, 0, 0.5], ["In", "2h", 0.5, 0.5, 0.2495]], "relaxed_in": "r²SCAN", "starting_structure": "a calculated one from the Alexandria database", "slab": {"atoms": 16, "thickness_A": 12.6, "surface_cell": {"a": 3.16, "b": 8.84, "gamma": 90.0}}}, "ground_state": {"method": "r²SCAN", "program": "dft", "energy_above_hull_meV_per_atom": 2, "magnetic_order": "ferromagnetic", "kind_of_order_is_decided_in_this_method": false}, "notes_on_the_results": {"notes": ["The cut breaks 14.3 Sc–In (3.14 Å), 14.3 Zr–In (3.15 Å), 7.2 In–In (3.16 Å), 3.6 Sc–Sc (3.16 Å) and 3.6 Zr–Zr (3.16 Å) bonds per nm², for the two new faces together.", "Another cut of this face gives 1.49 J/m², as the mean of its two sides.", "The remaining notes are on the crystal's structure and ground state.", "The magnetic order is undecided, since the lowest states are too close to rank with confidence."]}, "run_times": {"this_property": ["The learned potential PET-OMat, first guess at the structure, which DFT may not use (4 atoms): 10 s on 4 vCPUs (AMD EPYC).", "The learned potential PET-OMat, screening and relaxations of candidate slabs, 3 runs (at most 96 atoms): from 21 s (1 face) to 1.8 min (14 faces) on 16 vCPUs (AMD EPYC), summing to 2.6 min.", "r²SCAN relaxation in a fixed cell, 5 runs (spin-polarised, cell with vacuum): from 30 s (16 atoms, 60 k-points, 4 steps) to 1.7 min (16 atoms, 48 k-points, 5 steps) on 16 vCPUs, summing to 4.1 min.", "r²SCAN single point, 3 runs (16 atoms, spin-polarised, cell with vacuum): from 28 s (90 k-points) to 2.6 min (126 k-points) on 16 vCPUs, summing to 3.7 min.", "r²SCAN single point, 5 runs (spin-polarised): from 23 s (4 atoms, 2,592 k-points) to 55 s (8 atoms, 324 k-points, cell with vacuum) on 4 vCPUs (AMD EPYC), summing to 3.4 min.", "Together these used 3.0 vCPU-hours.", "These runs were for 4 cuts of its faces together."]}}